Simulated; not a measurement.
{"formula": "LiTlSrF6", "space_group": "P312", "property": "effective masses", "method": {"name": "r²SCAN without spin–orbit coupling or phonons, as the bare bands' conductivity masses, averaged over each edge's carriers at 300 K", "program": "The DFT code and BoltzTraP2 26.3.1", "known_error": "We have no test on bands as narrow as its holes', whose masses depend strongly on the functional, and whose real carriers often hop as small polarons, while in our tests the electrons' masses of 12 semiconductors were 8% off HSE06's."}, "notes": ["A carrier's mass is the harmonic mean over directions.", "The distance to the next band is the least at one k-point, among the states within 0.1 eV of the edge.", "Spin–orbit coupling on its heavy atoms can change the masses markedly.", "Coordinates of k are in the reciprocal axes of the conventional cell.", "The remaining notes are on the crystal's structure and ground state.", "The gap of a halide in r²SCAN is typically 25 to 35% too narrow, by our tests."], "values": {"electron_mass_mₑ": 0.87, "electron_masses_by_direction_mₑ": {"in the ab plane": 0.84, "along c": 0.92}, "electron_density_of_states_mass_mₑ": 0.84, "effective_density_of_conduction_states_at_300_K_per_cm3": 1.9e+19, "conduction_bottom_at": "Γ", "distance_to_the_next_conduction_band_eV": "over 5", "hole_mass_mₑ": 8.6, "hole_masses_by_direction_mₑ": {"in the ab plane": 7.4, "along c": 12}, "hole_density_of_states_mass_mₑ": 13, "effective_density_of_valence_states_at_300_K_per_cm3": 1.1e+21, "valence_top_at": "near k = (0.66, −0.33, 0.18)", "distance_to_the_next_valence_band_eV": 0.0}, "structure": {"cell": {"a": 5.441, "c": 5.299}, "sites": [["Li", "1a", 0, 0, 0], ["Tl", "1c", "1/3", "2/3", 0], ["Sr", "1f", "2/3", "1/3", 0.5], ["F", "6l", 0.0145, 0.3168, 0.7798]], "relaxed_in": "r²SCAN", "starting_structure": "a calculated one from the Alexandria database"}, "ground_state": {"method": "r²SCAN", "program": "dft", "energy_above_hull_meV_per_atom": 60, "magnetic_order": "none"}, "notes_on_the_results": {"notes": ["Electrons, whose edge lies at Γ: 0.84 mₑ in the ab plane and 0.92 along c, with a harmonic mean of 0.87. Their density-of-states mass, with all bands and valleys, is 0.84 mₑ. At the edge's own wavevector, the next band lies 5.73 eV higher. Among the states within 0.1 eV of the edge, that vertical distance falls to about 5.16 eV."]}, "run_times": {"this_property": ["r²SCAN single point with band energies, 3 runs (9 atoms, 81 k-points): from 8 s (bands at 1 k-point) to 24 s (bands at 65 k-points) on 4 vCPUs (Intel Xeon), summing to 42 s.", "r²SCAN single point with band energies, 3 runs (9 atoms, 81 k-points): from 16 s (bands at 203 k-points) to 38 s (bands at 320 k-points) on 16 vCPUs (Intel Xeon), summing to 70 s.", "BoltzTraP2, band interpolation and Boltzmann transport (9 atoms, 5 bands, 254 irreducible k-points): 5 s on 4 vCPUs (AMD EPYC).", "Together these used 22 vCPU-minutes."]}}